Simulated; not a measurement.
{"formula": "Mn5ON4", "space_group": "Immm", "property": "vacancy", "of": {"defect": "Mn vacancy", "site": ["Mn", "4i", 0, 0, 0.3925], "charge": 0}, "method": {"name": "r²SCAN supercell, relaxed in a fixed cell", "program": "dft", "known_error": "In 25 pure metals the vacancy's energy was 0.3 eV from the measured one on average and up to 1.1 eV off; no alloy or metallic compound was checked, and of magnetic compounds only two oxides, whose O vacancies were 0.3 and 0.9 eV too high."}, "notes": ["It is in an antiferromagnetic supercell of 100 atoms that repeats every 10.0 Å.", "In the compound the chemical potential of Mn is at most its element's, and wherever it is lower, the vacancy costs less by as much.", "An element's sites are numbered in the order in which the structure lists them.", "The remaining notes are on the crystal's structure and ground state.", "r²SCAN can give a metal moments that are too large, or that the real one lacks, and can choose the wrong order.", "r²SCAN's large moments on Mn made several metals' volumes over 5% too large in our tests."], "caution": "The crystal's structure or ground state is in some doubt; see the notes after the results.", "values": {"formation_energy_with_its_atom_put_in_its_element_eV": 1.28, "the_same_with_no_atom_moved_eV": 2.58, "element_as": "antiferromagnetic δ-Mn (space group Im-3m, lower in r²SCAN than its usual form)", "change_of_net_moment_muB": 5.0}, "structure": {"cell": {"a": 2.98, "b": 4.256, "c": 14.968}, "sites": [["Mn", "2a", 0, 0, 0], ["Mn", "4i", 0, 0, 0.199], ["Mn", "4i", 0, 0, 0.3925], ["O", "2d", 0.5, 0, 0.5], ["N", "4j", 0.5, 0, 0.1016], ["N", "4j", 0.5, 0, 0.2968]], "relaxed_in": "r²SCAN", "starting_structure": "a guess, made by putting other elements into another crystal's structure, and relaxing or resizing it with learned potentials"}, "ground_state": {"method": "r²SCAN", "program": "dft", "energy_above_hull_meV_per_atom": 25, "magnetic_order": "antiferromagnetic"}, "notes_on_the_results": {"notes": ["Of the sites that DFT relaxed, the cheapest is Mn3.", "Relaxing moves the nearest atoms: 4 N by 0.07 to 0.18 Å outwards; 2 O by 0.15 Å outwards.", "A learned potential (PET-OMat) gave DFT its first guesses, and found no other low minimum by pushing the atoms around this vacancy. Also relaxed: Mn1, 0.34 eV higher (its largest move is N's 0.15 Å). That comparison is only on the relaxation's coarser k-points. A further site was relaxed only with that potential, which puts Mn2 higher, though it can misrank them.", "The remaining notes are on the crystal's structure and ground state.", "In its magnetic order, a distortion strains the crystal by up to 0.6% and shifts atoms by up to 0.02 Å, which is averaged out in the structure that is given."]}, "run_times": {"this_property": ["The learned potential PET-OMat, relaxations of a supercell with a vacancy (99 atoms, 3 defect positions): 71 s on 16 vCPUs (AMD EPYC).", "r²SCAN relaxation in a fixed cell, 3 runs (3×3×3 k-mesh, spin-polarised, 5 steps): from 2.1 min (99 atoms) to 12 min (100 atoms) on 16 vCPUs, summing to 18 min.", "r²SCAN single point, 4 runs (spin-polarised): from 11 s (20 atoms, 135 k-points) to 2.4 min (99 atoms, 3×3×3 k-mesh) on 16 vCPUs (AMD EPYC), summing to 4.9 min.", "r²SCAN single point (99 atoms, 180 k-points, spin-polarised): 28 min on 32 vCPUs (Intel Xeon).", "Together these used 21 vCPU-hours.", "Its runs, timed or not, include those on the perfect crystal, but not any shared ones behind its element's energy."]}}